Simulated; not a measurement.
{"formula": "PdGeO4", "space_group": "C2/m", "property": "point defect", "of": {"defect": "Ge on Pd's site"}, "method": {"name": "r²SCAN+rVV10 supercell at one k-point, searched from several starting structures in PBEsol, corrected for its size, and set against HSE06's band edges", "program": "VASP 6.6.1, with our DFT code for the band edges and the permittivity, and pydefect 0.10.1 for the correction", "known_error": "This sort of defect wasn't checked systematically, but donors' levels deeper than 0.1 eV were 0.4 eV from measured ones on average, and anion vacancies' 0.6 eV, and localised holes were up to 0.8 eV too deep; formation energies were 0.5 eV off for Schottky and Frenkel pairs, nearly all in halides, and a like calculation of neutral oxygen vacancies was 0.8 eV off."}, "notes": ["Charges from +2 to −2 were calculated, in a supercell of 72 atoms whose images lie 9.9 Å apart. There, at one mean-value k-point, away from Γ, VASP relaxed 15 defect structures with PBEsol, and then, with r²SCAN+rVV10, the best at each charge that the defect held. A relaxation stops, often at its first step in the second functional, once it is predicted to gain under 4 meV more in the first or 8 meV in the second, and that gain is counted. One that runs out of steps may have up to 50 meV left. The size correction (after Kumagai and Oba) uses a static permittivity of 3.7 to 14.9 by axis.", "The remaining notes are on the crystal's structure and ground state.", "In our tests on compounds of Rh, Ir, Pd, Pt or Au with oxygen or a halogen, the gap in r²SCAN+rVV10 was typically 30 to 50% narrower than HSE06's, which may itself be too wide."], "caution": "Some of these results are doubtful; see the notes after them.", "values": {"host_band_gap_eV": 3.11, "stable_charges": [1, 0], "transition_levels": [{"charges": "+1/0", "above_valence_band_eV": 0.05, "below_conduction_band_eV": 3.06, "kind": "hole localised at the defect"}], "formation_energy_with_fermi_level_at_valence_band_top_eV": {"+1": 0.49, "0": 0.54}, "formation_energy_with_fermi_level_in_mid_gap_eV": 0.54, "growth_for_these_energies": {"chemical_potentials_from_elements_at_0_K_eV": {"Ge": -5.17, "Pd": -0.98}, "in_equilibrium_with": ["the phases into which the crystal would decompose, in its place", "solid GeO₂ from the Materials Project", "solid PdO₂ (structure by analogy)", "solid Pd₂O₃ from OQMD"]}, "unpaired_electrons": {"+1": 1, "0": 0}}, "structure": {"cell": {"a": 8.943, "b": 2.937, "c": 5.132, "beta": 101}, "sites": [["Pd", "2a", 0, 0, 0], ["Ge", "2d", 0, 0.5, 0.5], ["O", "4i", 0.1097, 0, 0.3792], ["O", "4i", 0.3891, 0, 0.1441]], "relaxed_in": "r²SCAN+rVV10", "starting_structure": "a calculated one from the Alexandria database"}, "ground_state": {"method": "r²SCAN+rVV10", "program": "our DFT code", "energy_above_hull_meV_per_atom": 95, "magnetic_order": "none"}, "notes_on_the_results": {"notes": ["Aligned by the mean electrostatic potential, HSE06's valence-band top lies 0.95 eV below r²SCAN+rVV10's, and its conduction-band bottom 0.36 eV above r²SCAN+rVV10's, whose gap is 1.79 eV with the supercell's settings. Unless it is said below, a deep level stays put while those edges move, so its depth changes by that edge's shift.", "At the level (+1/0) the hole is localised on a single O (one with 3 Ge neighbours). Its energy is taken from the orbital that it empties, in the distorted cell with that orbital filled, since r²SCAN would spread it out, and moves with the valence-band top from r²SCAN to HSE06.", "At a charge of 0, it has 6 O at 1.92 to 1.95 Å, where Pd had 6 O at 2.00 Å. At a charge of +1 the defect has the localised hole. 51% of its orbital is on one O, with 25% in all on three more O nearby. The first O's 3 bonds to Ge, of 1.94 Å, lengthen by between 0.06 and 0.10 Å.", "By these energies the crystal can't form from O₂ at 1000 K and 1 bar (−1.10 eV for O), so, of the growths that its competing phases allow, the one that needs the least of that gas is taken, whether or not it is the best. These energies put the crystal 95 meV per atom above its competing phases of other formulas, so it is taken as level with them, which narrows the chemical potentials' range or fixes them.", "These further numbers aren't settled. The distortion that traps the hole costs 0.56 eV, so that its light would peak at 2.50 eV.", "No growth is in equilibrium with so unstable a crystal. Its own atoms' chemical potentials are on average 0.09 eV higher than those that are used, and one element's may be many times that, which would shift the formation energies, but not the levels.", "The level (+1/0) lies so near the valence-band top that the charge +1 may not be stable. An electron that might trap itself beside it wasn't sought. Only the nearest neighbours are listed, so longer bonds may be left out. In such a compound of Pd, HSE06's gap may be too wide as well as too narrow, and the levels' depths err with it. The edges' error also passes into the formation energies of charged states, and of those with a shallow or localised carrier."]}, "run_times": {"this_property": ["Our DFT code, r²SCAN single point, 2 runs (6 atoms): 5 s (128 k-points) and 9 s (648 k-points) on 4 vCPUs (AMD EPYC).", "Our DFT code, r²SCAN single point with band energies, 3 runs (6 atoms, 128 k-points): from 6 s (bands at 45 k-points) to 8 s (bands at 235 k-points) on 4 vCPUs (AMD EPYC), summing to 20 s.", "Our DFT code, HSE06 single point with band energies (6 atoms, 128 k-points, bands at 4 k-points): 43 s on 16 vCPUs (AMD EPYC).", "Our DFT code, r²SCAN single point with band energies (6 atoms, 288 k-points, bands at 4 k-points): 7 s on 4 vCPUs (AMD EPYC).", "Our DFT code, r²SCAN DFPT Γ-point phonons, permittivity and Born charges with their ground state (6 atoms, 240 k-points, further k-points of its own for the field's response): 17 s on 16 vCPUs (AMD EPYC).", "pydefect, finite-size charge corrections, 17 runs: 2 to 7 s each on 4 vCPUs, summing to 49 s.", "Its runs, timed or not, include those on the perfect crystal, and any on an element, but not those behind its hull of competing phases."]}}